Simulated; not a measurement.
{"formula": "LaRh2Sn", "space_group": "Pmmn", "property": "Mössbauer parameters", "of": {"nucleus": "119Sn"}, "method": {"name": "r²SCAN", "program": "dft", "known_error": "In our tests its isomer shifts missed 27 measured ones by 0.12 mm/s on average, and its splittings were typically a quarter off, and too large for tin(II)."}, "notes": ["The parameters are for atoms at rest. Velocities are for the γ ray of 23.87 keV. The splitting has the sign of eQVzz, for the excited level's tabulated quadrupole moment Q of −132 mb (Stone, IAEA, INDC(NDS)-0833, 2021).", "The isomer shift is against CaSnO₃ or SnO₂, from the density at the nucleus by a straight line that is fitted to the measured shifts of 27 sites. How well it ranks similar crystals hasn't been tested.", "Spin–orbit coupling is left out, which can move the gradients at and beside Sn. In our tests it moved some heavy elements' by next to nothing, and Bi's in Bi₂Se₃ by over half."], "values": {"sites": {"Sn": {"isomer_shift_mm_per_s": 1.59, "quadrupole_splitting_mm_per_s": -0.89, "Vzz_1e21_V_per_m2": 10.3, "asymmetry": 0.46, "Vzz_axis": "along c"}}}, "structure": {"origin_choice": 2, "cell": {"a": 4.534, "b": 6.851, "c": 5.578}, "sites": [["La", "2a", 0.25, 0.25, 0.1769], ["Rh", "4e", 0.25, 0.0461, 0.6502], ["Sn", "2b", 0.25, 0.75, 0.3259]], "relaxed_in": "r²SCAN", "starting_structure": "a calculated one from the Alexandria database"}, "ground_state": {"method": "r²SCAN", "program": "dft", "energy_above_hull_meV_per_atom": 50, "magnetic_order": "none"}, "notes_on_the_results": {"notes": ["By Löwdin's projections, Sn's valence shell holds 1.32 s and 2.82 p electrons, of which the p orbital along the axis of Vzz holds 0.93 electrons, and the two across it 0.95 each on average. These counts move charge from anions to cations, so they compare only between sites with like neighbours, and to about 0.03 electron. In our tests an imbalance of under 0.2 electron followed the gradient poorly. In a few test crystals an s electron was worth about +3.6 mm/s of shift, and a p electron −0.4.", "The remaining notes are on the crystal's structure and ground state.", "Another structure of this formula, one from Alexandria in space group P6_3/mmc, lies 11 meV per atom below the crystal."]}, "run_times": {"this_property": ["r²SCAN single point with electric field gradients, 2 runs (8 atoms): 18 s (1,120 k-points) and 29 s (2,288 k-points) on 16 vCPUs (Intel Xeon).", "r²SCAN single point (8 atoms, 540 k-points): 61 s on 4 vCPUs (Intel Xeon).", "Together these used 17 vCPU-minutes."]}}